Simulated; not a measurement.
{"reaction": "[Ce(H₂O)₉]⁴⁺ + C₅H₇O₂⁻ ⇌ [Ce(C₅H₇O₂)(H₂O)₆]³⁺ + 3 H₂O", "what": "Binding of C₅H₇O₂⁻, to give Ce(IV) with 1 × acetylacetonate, at a net charge of +3", "ligand": {"name": "acetylacetonate", "as_a_neutral_molecule": "C₅H₈O₂", "SMILES_without_its_movable_protons,_and_with_its_donors_numbered": "CC(=[O:1])[CH-:3]C(C)=[O:2]"}, "about": "An equilibrium in water at 25 °C and infinite dilution, of the sort that decides what wet etches, cleans and polishes dissolve and keep in solution. A complex here has one central atom, and is given in its lowest form found, with whatever number of bound waters that has. Ions and ligands are crossed to fill series, so many of these species would really precipitate, polymerise or react further, or form too slowly to be seen, and none of that is considered.", "series": ["Binding of C₅H₇O₂⁻, to give M(IV) with 1 × acetylacetonate, at a net charge of +3", "Binding of L, with a charge of −1, to give Ce(IV) with 1 × L, at a net charge of +3", "Binding of C₅H₇O₂⁻, to give Ce(IV) with n × acetylacetonate, at a net charge of +4 − n"], "method": {"solvent": "There are two models of the water, both inside a continuum. The fuller one gives each solute 12 explicit outer waters, beyond any that are bound to its centre. The other has no outer waters. The continuum has no hydrogen bonds, and hydrates small or highly charged ions too weakly, so without outer waters a reaction that neutralises charge is often too favourable by many powers of ten.", "structures": "The learned potential OrbMol-v2, with a cheap continuum and corrections from DFT, searched the number of bound waters, the donors, the protons' places, the shape and the conformation. The lowest forms were then relaxed in B3LYP-D4 by PySCF, in C-PCM water with SMD's radii, with def2-SVP on H to F, def2-TZVP on heavier atoms (less the main groups' f functions), and diffuse functions on N, chalcogens and halogens. They were ranked by their free energy in ωB97M-V, the main method, less 8 kJ/mol for each bound water, which is our estimate of its gain from outer waters. The lowest was given outer waters, as were any close second and any likely form with one or two more bound waters, which may last only among outer ones. The lowest of those was then taken, by that method and the potential's vibrations, or by DFT's own where those were in doubt. It's used in every method. The model with no outer waters uses the form from which that cluster was begun, which needn't be its own lowest. Except under its clusters, a species is described below as it is with no outer waters.", "outer_waters": "The learned potential searched about 250 arrangements of the outer waters on that form, and B3LYP-D4 relaxed the whole of the likeliest cluster in which the solute keeps its protons and ligands. Its vibrations are from one-sided differences of DFT's forces, less the potential's estimate of their anharmonic error. A solute X has the chemical potential of X(H₂O)₁₂, less that of (H₂O)₁₂ at a twelfth of the liquid's concentration. One minimum so stands for the liquid's many arrangements. Bound waters may come off as it relaxes, which leaves more than 12 outer ones, and those further ones are subtracted at water's own chemical potential. The solute's conformation isn't searched again among the waters, so it may keep an inner hydrogen bond that they would really open. A free ligand, or an ion with only water's ligands, usually has the mean of two or three independent searches. Any CCSD(T) value with outer waters is ωB97M-V's, plus what CCSD(T) changes in the reaction without them, in which each proton is for this counted as H₃O⁺ less H₂O. There is none if a species has another form among the waters.", "free_energies": "All methods share the terms for nuclear motion: a rigid rotor with B3LYP-D4's unscaled harmonic vibrations, from differences of its forces, with Grimme's free-rotor entropy for modes under about 100 cm⁻¹. Small imaginary wavenumbers, which waters' nearly free turns often give, count as real. The terms include the spin's multiplicity and the symmetry number, which for a complex and its clusters is that of its donors on the nearest ideal polyhedron, halved if it's chiral and its ligand isn't. A linear complex has the whole molecule's, if that is larger. Other forms, conformers and orbital degeneracy aren't counted. Solutes are at 1 mol/L, and water is the pure liquid.", "stand_ins": "So it searched again, with a closed-shell element standing in for the centre, for the outer waters of [Ce(H₂O)₉]⁴⁺, and for the forms and outer waters of [Ce(C₅H₇O₂)(H₂O)₆]³⁺. DFT relaxed both results with the real element, and the second was taken if it was clearly lower or a new form.", "energies": "Final energies are single points by PySCF, in the def2-TZVPD basis with density fitting, in SMD's continuum of water at 25 °C, with SMD18's radii for Br and I and at least 2 Å for each metal. Elements past Kr have def2's scalar-relativistic core potentials, and there is no other relativity, no spin–orbit coupling and no counterpoise correction. The second continuum is C-PCM, with 1.2 times the van der Waals radii (1.32 Å for H, and at least 2.4 Å for metals) and no surface tensions. The values in a vacuum are on the same structures. There most ions with two or more negative charges don't bind their last electrons, which only the basis holds in. Ce has def2-TZVP, with no diffuse functions.", "water": "With outer waters, a water molecule's chemical potential is the step from (H₂O)₁₂ to (H₂O)₁₃, by the means of about 16 searches of each. Without them, it's that of one molecule in the continuum, at 55.34 mol/L.", "properties": "Charges, spins and Wiberg's bond orders are of ωB97M-V's orbitals in SMD, in intrinsic atomic orbitals that are built on the free atoms' Hartree–Fock orbitals. The frontier levels are that calculation's too, where the lowest empty one is often a diffuse state, and the dipole is about the centre of mass.", "tests": "Of 464 species that were searched again with twice the starts, 13 came out over 14 kJ/mol lower with outer waters, which is 2.5 powers of ten in a constant, and 13 as much higher. The largest fall was 25 kJ/mol. Of 925 searches of outer waters on ions that had several, 1 ended over 25 kJ/mol above their middle one, or the lower of two. Such a stray is left out, but wouldn't be noticed in a complex with a ligand, which nearly always has only one. In 189 reactions with no outer waters, ωB97M-V/def2-QZVPPD was 2.9 kJ/mol from the main method on average (4.2% of their free energies' mean size). In 189 reactions with no outer waters, ωB97M-V by Psi4 was 0.9 kJ/mol from the main method on average (1.3% of their free energies' mean size).", "runs": "The runs below include those on rival forms, whose warnings needn't apply to the forms that are used."}, "results": [{"model": "with 12 outer waters", "equation": "[Ce(H₂O)₉]⁴⁺ + C₅H₇O₂⁻ ⇌ [Ce(C₅H₇O₂)(H₂O)₆]³⁺ + 3 H₂O", "known_error": "Against 553 binding constants that were measured, or follow from measured constants, ωB97M-V's values with 12 outer waters were 2.5 powers of ten off on average (50% of their mean size), with a mean error of +1.8. The other methods' average misses were: PBE0-D3(BJ) 3.3, r²SCAN-D4 2.9, CCSD(T) 2.5 (on 131). Between like-charged cases that differ only in the ion or the ligand, the 2741 changes were off by 67% of their measured mean size, and 92% of the 1754 of a power of ten or more had the right sign. Within one oxidation state, the 2708 changes were off by 67% of their measured mean size, and 92% of the 1736 of a power of ten or more had the right sign. The check of ωB97M-V, whose marks were 2 powers of ten, 50% and 85%, was missed. For the 172 with a ligand that we class, like this one, as binding by two donors, the mean error was +2.3, with a standard deviation of 1.8. For the 3 with this case's charges, the mean error was +0.4. For the 27 with this ligand, the mean error was +2.8, with a standard deviation of 1.5. Too few have this ion to give an error for those.", "scatter": "Independent searches of one solute's outer waters scatter by about 6 kJ/mol, which here is a standard deviation of about 1.4 in the value.", "log₁₀ K of binding": {"ωB97M-V": 13.5, "PBE0-D3(BJ)": 18.6, "r²SCAN-D4": 16.3}, "agreement": "The 3 methods agree in sign, and span 5.1, or 38% of ωB97M-V's value. They share the structures and the model of the water, whose errors aren't in that spread."}, {"model": "with no outer waters", "equation": "[Ce(H₂O)₉]⁴⁺ + C₅H₇O₂⁻ ⇌ [Ce(C₅H₇O₂)(H₂O)₆]³⁺ + 3 H₂O", "known_error": "Against 553 binding constants that were measured, or follow from measured constants, ωB97M-V's values with no outer waters were 9.3 powers of ten off on average (185% of their mean size), with a mean error of +9.3. The other methods' average misses were: PBE0-D3(BJ) 10.0, r²SCAN-D4 10.1, LC-ωPBE-D3(BJ) 10.4, CCSD(T) 9.1 (on 188). Between like-charged cases that differ only in the ion or the ligand, the 2741 changes were off by 121% of their measured mean size, and 93% of the 1754 of a power of ten or more had the right sign. Within one oxidation state, the 2708 changes were off by 120% of their measured mean size, and 93% of the 1736 of a power of ten or more had the right sign. The check of ωB97M-V, whose marks were 2 powers of ten, 50% and 85%, was missed. For the 172 with a ligand that we class, like this one, as binding by two donors, the mean error was +9.8, with a standard deviation of 4.6. For the 3 with this case's charges, the mean error was +13.9. For the 27 with this ligand, the mean error was +10.1, with a standard deviation of 3.0. Too few have this ion to give an error for those.", "log₁₀ K of binding": {"ωB97M-V": 27.1, "PBE0-D3(BJ)": 30.0, "r²SCAN-D4": 28.8, "LC-ωPBE-D3(BJ)": 30.1}, "agreement": "The 4 methods agree in sign, and span 3.0, or 11% of ωB97M-V's value. They share the structures and the model of the water, whose errors aren't in that spread.", "in_another_continuum": {"ωB97M-V in C-PCM": 37.2}}], "free_energy's_parts_kJ_per_mol": {"ωB97M-V energy in a vacuum": -1700.0, "ωB97M-V SMD solvation": 1595.5, "B3LYP-D4 nuclear motion, with spin and symmetry": -50.3, "total with no outer waters": -154.9, "ωB97M-V change to the model with outer waters": 78.0, "total with 12 outer waters": -76.9}, "species": [{"species": "[Ce(H₂O)₉]⁴⁺", "spin": "singlet", "coordination_number": 9, "shape": "tricapped trigonal prismatic", "bonds_to_the_centre": [{"donor": "H₂O", "B3LYP-D4_lengths_Å": [2.429, 2.435, 2.435, 2.436, 2.44, 2.449, 2.452, 2.456, 2.459], "ωB97M-V_bond_orders": [0.47, 0.47, 0.47, 0.47, 0.46, 0.46, 0.44, 0.44, 0.44]}], "ωB97M-V_charges_e": {"Ce": 1.57, "H₂O, on average": 0.27}, "most_positive_proton": {"on": "O", "ωB97M-V_charge_e": 0.445, "B3LYP-D4_bond_length_Å": 0.973}, "ωB97M-V_levels_eV": {"highest filled": -12.824, "lowest empty": -3.709}, "ωB97M-V_dipole_D": 1.84, "ωB97M-V_SMD_solvation_energy_kJ_per_mol": -3161.9, "B3LYP-D4_zero_point_energy_kJ_per_mol": 577.0, "symmetry_number": 6, "searched": {"relaxations by the learned potential": 264, "constitutions ranked by DFT": 10, "forms that DFT began to relax": 6}, "other_forms": [{"form": "[Ce(H₂O)₈]⁴⁺", "spin": "singlet", "shape": "square antiprismatic", "donors": {"H₂O": 8}, "free_energy_above_it_with_no_outer_waters_kJ_per_mol": {"ωB97M-V": 5.7, "PBE0-D3(BJ)": -0.1, "r²SCAN-D4": 8.8, "LC-ωPBE-D3(BJ)": -2.1}}], "forms_compared_with_outer_waters": {"about": "Each is from its own search, and as DFT left it. Their free energies are by ωB97M-V and the learned potential's vibrations, and are unsure by about 10 kJ/mol. ", "forms": [{"form": "[Ce(H₂O)₉]⁴⁺", "spin": "singlet", "shape": "tricapped trigonal prismatic", "donors": {"H₂O": 9}, "free_energy_kJ_per_mol": 0}, {"form": "[Ce(H₂O)₈]⁴⁺", "spin": "singlet", "shape": "square antiprismatic", "donors": {"H₂O": 8}, "free_energy_kJ_per_mol": 7}]}, "its_clusters_with_outer_waters": [{"hydrogen_bonds_given_to_the_outer_waters": 18, "hydrogen_bonds_taken_from_them": 1, "ωB97M-V_charge_on_them_e": 1.22, "B3LYP-D4_bonds_to_the_centre_Å": {"H₂O": [2.387, 2.39, 2.406, 2.432, 2.459, 2.478, 2.481, 2.488, 2.496]}, "ωB97M-V_chemical_potential_less_that_with_no_outer_waters_kJ_per_mol": -79.1}, {"hydrogen_bonds_given_to_the_outer_waters": 18, "hydrogen_bonds_taken_from_them": 1, "ωB97M-V_charge_on_them_e": 1.19, "B3LYP-D4_bonds_to_the_centre_Å": {"H₂O": [2.365, 2.428, 2.446, 2.448, 2.453, 2.468, 2.47, 2.48, 2.505]}, "ωB97M-V_chemical_potential_less_that_with_no_outer_waters_kJ_per_mol": -78.7}]}, {"species": "C₅H₇O₂⁻", "spin": "singlet", "ωB97M-V_most_negative_donor's_charge_e": -0.73, "ωB97M-V_levels_eV": {"highest filled": -7.917, "lowest empty": 1.159}, "ωB97M-V_dipole_D": 3.38, "ωB97M-V_SMD_solvation_energy_kJ_per_mol": -252.1, "B3LYP-D4_zero_point_energy_kJ_per_mol": 285.4, "symmetry_number": 1, "searched": {"relaxations by the learned potential": 176, "constitutions ranked by DFT": 1, "forms that DFT began to relax": 3}, "its_clusters_with_outer_waters": [{"hydrogen_bonds_given_to_the_outer_waters": 0, "hydrogen_bonds_taken_from_them": 6, "ωB97M-V_charge_on_them_e": -0.41, "ωB97M-V_chemical_potential_less_that_with_no_outer_waters_kJ_per_mol": -14.3}, {"hydrogen_bonds_given_to_the_outer_waters": 0, "hydrogen_bonds_taken_from_them": 5, "ωB97M-V_charge_on_them_e": -0.37, "ωB97M-V_chemical_potential_less_that_with_no_outer_waters_kJ_per_mol": -11.1}, {"hydrogen_bonds_given_to_the_outer_waters": 0, "hydrogen_bonds_taken_from_them": 5, "ωB97M-V_charge_on_them_e": -0.37, "ωB97M-V_chemical_potential_less_that_with_no_outer_waters_kJ_per_mol": -7.1}]}, {"species": "[Ce(C₅H₇O₂)(H₂O)₆]³⁺", "spin": "singlet", "coordination_number": 8, "shape": "square antiprismatic", "bonds_to_the_centre": [{"donor": "carbonyl O of C₅H₇O₂", "B3LYP-D4_lengths_Å": [2.226, 2.228], "ωB97M-V_bond_orders": [0.81, 0.81]}, {"donor": "H₂O", "B3LYP-D4_lengths_Å": [2.468, 2.469, 2.473, 2.478, 2.486, 2.519], "ωB97M-V_bond_orders": [0.41, 0.41, 0.41, 0.41, 0.4, 0.38]}], "ωB97M-V_charges_e": {"Ce": 1.54, "C₅H₇O₂": 0.04, "H₂O, on average": 0.24}, "most_positive_proton": {"on": "O", "ωB97M-V_charge_e": 0.442, "B3LYP-D4_bond_length_Å": 0.972}, "ωB97M-V_levels_eV": {"highest filled": -9.63, "lowest empty": -2.781}, "ωB97M-V_dipole_D": 8.91, "ωB97M-V_SMD_solvation_energy_kJ_per_mol": -1726.1, "B3LYP-D4_zero_point_energy_kJ_per_mol": 669.7, "symmetry_number": 1, "searched": {"relaxations by the learned potential": 660, "constitutions ranked by DFT": 90, "forms that DFT began to relax": 21}, "other_forms": [{"form": "[Ce(C₅H₇O₂)(H₂O)₇]³⁺", "spin": "singlet", "shape": "capped square antiprismatic", "donors": {"carbonyl O of C₅H₇O₂": 2, "H₂O": 7}, "free_energy_above_it_with_no_outer_waters_kJ_per_mol": {"ωB97M-V": 0.0, "PBE0-D3(BJ)": 6.2, "r²SCAN-D4": -2.1, "LC-ωPBE-D3(BJ)": 8.2}}, {"form": "[Ce(C₅H₇O₂)(H₂O)₈]³⁺", "spin": "singlet", "shape": "bicapped square antiprismatic", "donors": {"carbonyl O of C₅H₇O₂": 2, "H₂O": 8}, "free_energy_above_it_with_no_outer_waters_kJ_per_mol": {"ωB97M-V": 31.9, "PBE0-D3(BJ)": 41.8, "r²SCAN-D4": 24.5, "LC-ωPBE-D3(BJ)": 47.2}}], "B3LYP-D4_harmonic_wavenumbers_cm⁻¹": "12 30 52 57 73 75 85 89 94 101 109 113 119 122 133 137 145 146 152 160 169 174 185 204 219 231 241 248 256 263 270 287 309 335 339 359 385 402 419 428 480 488 496 512 525 550 562 564 661 665 821 960 965 1021 1025 1032 1040 1202 1302 1313 1349 1352 1414 1415 1426 1428 1534 1549 1558 1561 1563 1571 1573 1574 3036 3037 3113 3113 3169 3169 3240 3729 3733 3735 3736 3737 3740 3809 3814 3816 3817 3820 3821", "B3LYP-D4_atoms_Å": "Ce 0.000 0.000 0.000; C 0.997 3.453 -2.845; C 1.271 2.138 -2.186; O 0.341 1.675 -1.429; C 2.478 1.451 -2.395; C 2.753 0.197 -1.828; C 4.037 -0.519 -2.106; O 1.922 -0.403 -1.049; H 1.830 3.775 -3.481; H 0.077 3.367 -3.447; H 0.806 4.210 -2.067; H 3.224 1.899 -3.049; H 3.810 -1.506 -2.541; H 4.561 -0.698 -1.152; H 4.684 0.049 -2.785; O 0.918 -1.312 1.879; O -0.143 -2.263 -0.988; O -1.323 1.715 1.186; O -1.869 -1.165 1.223; O -1.989 0.097 -1.488; O 1.655 1.391 1.210; H 1.871 -1.200 2.034; H 0.758 -2.270 1.859; H -1.027 -2.638 -1.134; H 0.359 -2.417 -1.805; H -2.242 1.486 1.406; H -1.355 2.593 0.770; H -1.693 -2.071 1.528; H -2.720 -1.203 0.756; H -1.903 0.688 -2.254; H -2.318 -0.749 -1.836; H 2.286 1.865 0.642; H 1.278 2.059 1.807", "its_clusters_with_outer_waters": [{"hydrogen_bonds_given_to_the_outer_waters": 12, "hydrogen_bonds_taken_from_them": 2, "ωB97M-V_charge_on_them_e": 0.75, "B3LYP-D4_bonds_to_the_centre_Å": {"carbonyl O of C₅H₇O₂": [2.256, 2.264], "H₂O": [2.398, 2.437, 2.448, 2.474, 2.498, 2.498]}, "ωB97M-V_chemical_potential_less_that_with_no_outer_waters_kJ_per_mol": -38.9}], "the_first_cluster's_B3LYP-D4_atoms_Å": "Ce 0.000 0.000 0.000; C 0.776 4.097 -1.986; C 1.038 2.637 -1.772; O 0.383 2.073 -0.827; C 1.961 1.943 -2.572; C 2.259 0.584 -2.388; C 3.291 -0.102 -3.231; O 1.684 -0.139 -1.495; H 1.396 4.517 -2.787; H -0.290 4.234 -2.234; H 0.962 4.640 -1.045; H 2.490 2.491 -3.350; H 2.827 -0.963 -3.738; H 4.083 -0.500 -2.575; H 3.732 0.574 -3.974; O 1.512 -1.531 1.144; O -0.450 -2.130 -1.225; O -1.725 1.420 1.116; O -1.548 -1.338 1.391; O -1.668 0.413 -1.743; O 1.205 1.159 1.719; H 1.504 -1.428 2.127; H 1.349 -2.485 0.932; H -1.415 -2.285 -1.245; H -0.052 -2.904 -0.754; H -1.838 1.228 2.078; H -1.639 2.389 0.995; H -1.377 -2.273 1.678; H -1.874 -0.848 2.198; H -2.121 1.303 -1.708; H -2.384 -0.250 -1.659; H 1.292 0.664 2.572; H 0.979 2.111 1.921; O -4.374 0.783 0.372; H -3.456 1.029 0.619; H -4.248 -0.044 -0.133; O -3.280 -1.679 -0.765; H -2.859 -1.677 0.124; H -3.896 -2.427 -0.782; O -0.758 -1.087 5.265; H -0.701 -0.843 6.201; H -0.860 -2.069 5.245; O 0.654 3.731 2.162; H 0.509 3.958 3.093; H -0.189 3.950 1.710; O 1.440 -0.639 3.715; H 2.235 -0.664 4.268; H 0.673 -0.786 4.326; O -2.313 0.202 3.425; H -1.888 -0.214 4.210; H -3.293 0.103 3.484; O 0.711 -3.981 0.384; H 0.039 -4.168 1.084; H 1.201 -4.800 0.220; O -5.017 0.100 3.001; H -4.890 0.294 2.040; H -5.426 -0.778 3.030; O -3.064 2.704 -1.567; H -2.644 3.247 -0.869; H -3.815 2.280 -1.113; O -0.924 -3.817 4.953; H -1.653 -4.255 5.423; H -0.121 -4.262 5.271; O -1.697 4.167 0.586; H -2.352 4.721 1.040; H -1.243 4.760 -0.034; O -1.254 -3.896 2.221; H -1.121 -3.925 3.200; H -2.060 -4.407 2.050"}], "run_times": ["a search by a learned potential (OrbMol-v2, with a cheap continuum), with single points by B3LYP-D4 in C-PCM water in PySCF, 3 runs (3 to 31 atoms): 18 to 509 s each on 8 vCPUs (AMD EPYC).", "relaxation of the likeliest forms by B3LYP-D4 in C-PCM water, in PySCF, 4 runs (31 to 39 atoms): 1,517 to 3,811 s each on 16 vCPUs (AMD EPYC, Intel Xeon).", "a search by a learned potential (OrbMol-v2, with a cheap continuum), with single points and forces by B3LYP-D4 in C-PCM water in PySCF (31 atoms): 611 s on 8 vCPUs (AMD EPYC).", "relaxation of the likeliest forms by B3LYP-D4 in C-PCM water, in PySCF, 2 runs (3 to 14 atoms): 17 to 129 s each on 4 vCPUs (AMD EPYC).", "vibrations by B3LYP-D4 in C-PCM water, in PySCF, 2 runs (3 to 14 atoms): 5 to 218 s each on 4 vCPUs (AMD EPYC).", "def2-TZVPD single points in PySCF, in four functionals in SMD water, and in ωB97M-V also in C-PCM and a vacuum, 4 runs (3 to 25 atoms): 11 to 1,342 s each on 4 vCPUs (AMD EPYC).", "def2-TZVPD single points in PySCF, in four functionals in SMD water, and in ωB97M-V also in C-PCM and a vacuum, 8 runs (28 to 36 atoms): 669 to 2,636 s each on 8 vCPUs (AMD EPYC, Intel Xeon).", "vibrations by B3LYP-D4 in C-PCM water, in PySCF, 2 runs (25 to 28 atoms): 1,240 to 1,379 s each on 16 vCPUs (AMD EPYC).", "a search of outer waters by a learned potential (OrbMol-v2, with a cheap continuum), 9 runs (50 to 72 atoms): 837 to 2,098 s each on 32 vCPUs (AMD EPYC, Intel Xeon).", "relaxation with outer waters by B3LYP-D4 in C-PCM water, in PySCF, 11 runs (61 to 72 atoms): 1,048 to 2,864 s each on 32 vCPUs (AMD EPYC, Intel Xeon).", "a search of outer waters by a learned potential (OrbMol-v2, with a cheap continuum), with a closed-shell stand-in for the centre, 6 runs (61 to 72 atoms): 1,114 to 2,848 s each on 32 vCPUs (AMD EPYC, Intel Xeon).", "relaxation with outer waters in PySCF, with no result as it ran out of memory: 476 s on 16 vCPUs (AMD EPYC).", "relaxation with outer waters by B3LYP-D4 in C-PCM water, in PySCF (64 atoms): 1,196 s on 60 vCPUs (AMD EPYC).", "def2-TZVPD single points in PySCF, in three functionals in SMD water, 4 runs (61 to 64 atoms): 1,288 to 2,083 s each on 32 vCPUs (AMD EPYC, Intel Xeon).", "vibrations with outer waters by B3LYP-D4 in C-PCM water, in PySCF, 19 runs (50 to 69 atoms): 952 to 6,093 s each on 32 vCPUs (AMD EPYC, Intel Xeon).", "relaxation with outer waters by B3LYP-D4 in C-PCM water, in PySCF, 3 runs (50 atoms): 524 to 617 s each on 16 vCPUs (AMD EPYC).", "def2-TZVPD single points in PySCF, in three functionals in SMD water, 3 runs (50 atoms): 1,127 to 1,220 s each on 16 vCPUs (AMD EPYC).", "a search by a learned potential (OrbMol-v2, with a cheap continuum), with single points by B3LYP-D4 in C-PCM water in PySCF (39 atoms): 1,371 s on 16 vCPUs (AMD EPYC).", "a search by a learned potential, with no result as it ran out of memory: 1,684 s on 16 vCPUs (AMD EPYC).", "a search by a learned potential (OrbMol-v2, with a cheap continuum), with single points and forces by B3LYP-D4 in C-PCM water in PySCF (42 atoms): 1,290 s on 32 vCPUs (AMD EPYC).", "a search by a learned potential (OrbMol-v2, with a cheap continuum and a closed-shell stand-in for the centre), with single points and forces by B3LYP-D4 in C-PCM water in PySCF (42 atoms): 2,232 s on 16 vCPUs (AMD EPYC).", "def2-TZVPD single points in PySCF, in four functionals in SMD water, and in ωB97M-V also in C-PCM and a vacuum, 3 runs (39 atoms): 1,182 to 1,502 s each on 16 vCPUs (AMD EPYC, Intel Xeon).", "vibrations by B3LYP-D4 in C-PCM water, in PySCF, 4 runs (33 to 39 atoms): 1,833 to 2,886 s each on 32 vCPUs (AMD EPYC, Intel Xeon).", "def2-TZVPD single points in PySCF, in three functionals in SMD water, 2 runs (69 to 72 atoms): 1,560 to 1,878 s each on 60 vCPUs (AMD EPYC, Intel Xeon)."]}